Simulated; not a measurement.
{"formula": "Rh2Ir7Pt", "space_group": "P-1", "property": "electric field gradients and quadrupole couplings", "method": {"name": "r²SCAN", "program": "dft", "known_error": "These runs use's own PAW data, which differ from the ground state's."}, "notes": ["The gradients are for atoms at rest. Vzz is the tensor's principal value of largest size. A coupling is the size of eQVzz/h, for the isotope's tabulated quadrupole moment Q (Stone, IAEA, INDC(NDS)-0833, 2021). A site's number counts its element's sites in the structure's order.", "Spin–orbit coupling is left out, which can move the gradients at and beside Ir and Pt. In our tests it moved some heavy elements' by next to nothing, and Bi's in Bi₂Se₃ by over half.", "We haven't compared a gradient at Pt with measurement, so the known error doesn't cover it."], "caution": "Some of these results are doubtful; see the notes after them.", "values": {"sites": {"Rh": {"Vzz_1e21_V_per_m2": -0.52, "asymmetry": 0.51}, "Ir1": {"Vzz_1e21_V_per_m2": 3.07, "asymmetry": 0.38, "Vzz_axis": "along a", "isotope": "191Ir", "quadrupole_coupling_size_MHz": 60.5, "highest_NQR_line_MHz": 31.0}, "Ir2": {"Vzz_1e21_V_per_m2": 0.85, "asymmetry": 0.36, "Vzz_axis": "at 64° to its shortest bond (to Rh)", "isotope": "191Ir", "quadrupole_coupling_size_MHz": 16.7, "highest_NQR_line_MHz": 8.53}, "Ir3": {"Vzz_1e21_V_per_m2": 1.64, "asymmetry": 0.28, "Vzz_axis": "at 12° to its shortest bond (to Rh)", "isotope": "191Ir", "quadrupole_coupling_size_MHz": 32.3, "highest_NQR_line_MHz": 16.4}, "Ir4": {"Vzz_1e21_V_per_m2": 1.07, "asymmetry": 0.67, "Vzz_axis": "at 89° to its shortest bond (to Ir)", "isotope": "191Ir", "quadrupole_coupling_size_MHz": 21.1, "highest_NQR_line_MHz": 11.3}, "Pt": {"Vzz_1e21_V_per_m2": -1.51, "asymmetry": 0.95}}}, "structure": {"cell": {"a": 4.706, "b": 4.705, "c": 7.195, "alpha": 102.58, "beta": 109.07, "gamma": 99.58}, "sites": [["Rh", "2i", 0.4024, 0.7022, 0.9034], ["Ir", "1a", 0, 0, 0], ["Ir", "2i", 0.2015, 0.1003, 0.7015], ["Ir", "2i", 0.2021, 0.6012, 0.1985], ["Ir", "2i", 0.3969, 0.1951, 0.3978], ["Pt", "1g", 0, 0.5, 0.5]], "relaxed_in": "r²SCAN", "starting_structure": "a calculated one from the Alexandria database"}, "ground_state": {"method": "r²SCAN", "program": "dft", "energy_above_hull_meV_per_atom": 29, "magnetic_order": "none"}, "notes_on_the_results": {"notes": ["At Ir2, a coarser mesh of k-points changes the gradient by 7%.", "At Ir3, a coarser mesh of k-points changes the gradient by 6%.", "At Ir4, a coarser mesh of k-points changes the gradient by 11%.", "By Löwdin's projections in the DFT code, Ir1's d orbitals hold 7.84 electrons, and dxy + dx²−y² − (dxz + dyz)/2 − dz² is −0.03, with z along the axis of Vzz; Ir3's d orbitals hold 7.86 electrons, and dxy + dx²−y² − (dxz + dyz)/2 − dz² is −0.03, with z along the axis of Vzz; Ir4's d orbitals hold 7.87 electrons, and dxy + dx²−y² − (dxz + dyz)/2 − dz² is −0.03, with z along the axis of Vzz. These counts move charge from anions to cations, so they compare only between sites with like neighbours, and to about 0.03 electron. A positive imbalance makes Vzz more positive, but uneven p orbitals, which aren't counted, often outweigh it.", "The gradient at Pt is what is left of large parts that cancel.", "The gradient at Ir1, Ir2, Ir3 and Ir4 is less sure than the known error says.", "At Rh and Pt, a coarser mesh of k-points may change the gradient by up to a quarter, or by 0.04 × 10²¹ V/m² where it is small.", "Where the asymmetry is near 1, Vzz's sign and axis say little."]}, "run_times": {"this_property": ["r²SCAN single point with electric field gradients (10 atoms, 3,080 k-points): 5.7 min on 16 vCPUs (Intel Xeon).", "r²SCAN single point with electric field gradients on a coarser k-mesh as a check (10 atoms, 1,428 k-points): 86 s on 16 vCPUs (Intel Xeon).", "r²SCAN single point (10 atoms, 672 k-points): 28 s on 16 vCPUs (AMD EPYC).", "Together these used 2.0 vCPU-hours."]}}